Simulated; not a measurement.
{"formula": "Ba2ZnGa", "space_group": "P2_1/m", "property": "magnetic ground state among collinear orders", "method": {"name": "r²SCAN", "program": "dft", "known_error": "On metals with no moment on V to Ni or in an f shell in our tests, it told rightly whether a magnet has a net moment or is an antiferromagnet in 4 of 7, gave moments to 7 of 18 that have no magnetic order, and made weak magnets' moments several times too large. Its competing phases and elements may have used any of our builds. Put on one zero, their energies agreed within 0.13 meV per atom in nine of ten, but about one magnetic run in fifty ended in another state."}, "notes": ["The moments are spins alone, and a site's is that within a sphere whose radius is about 0.4 of its atom's shortest bond.", "A label such as Ba1 counts that element's sites, in the structure's order.", "The polarisation is averaged over about 0.1 eV."], "caution": "Some of these results are doubtful; see the notes after them.", "structure": {"cell": {"a": 6.114, "b": 4.644, "c": 9.793, "beta": 97.8}, "sites": [["Ba", "2e", 0.2246, 0.25, 0.4202], ["Ba", "2e", 0.73, 0.25, 0.9293], ["Zn", "2e", 0.6924, 0.25, 0.2726], ["Ga", "2e", 0.1927, 0.25, 0.7682]], "relaxed_in": "r²SCAN", "starting_structure": "a calculated one from the Alexandria database"}, "values": {"magnetic_order": "ferromagnetic", "kind_of_order_is_decided_in_this_method": false, "net_moment_μB_per_formula_unit": 0.57, "magnetisation_T": 0.048, "site_moments_μB": {"Ba1": 0.07, "Ba2": 0.07}, "spin_polarisation_at_fermi_level_percent": 22, "list_of_orders": [{"order": "parallel spins", "energy_meV_per_magnetic_atom": 0}, {"order": "no moments", "energy_meV_per_magnetic_atom": 5.0}]}, "ground_state": {"method": "r²SCAN", "program": "dft", "energy_above_hull_meV_per_atom": 6}, "notes_on_the_results": {"notes": ["By their coarse meshes of k-points, the list's energies can be several meV off.", "Learned potentials relaxed some other structures of this formula and put them higher, and DFT didn't calculate them, so one may still be lower.", "The magnetic order is undecided, since the lowest states are too close to rank with confidence. One of them has no moments, and the values are for another. DFT often gives a metal weak moments that the real one lacks, so this one's may not be real.", "This is the lowest state found from seven collinear starts. The list's distances and energies, per Ba, are from rougher runs with fewer k-points, on the structure relaxed from parallel spins. With the two compared states relaxed and with the full k-points, the best other state lies 3.3 meV per Ba higher. Most of the moment lies outside the spheres of the atoms that count as magnetic, so these energies aren't couplings between those atoms' spins."]}}